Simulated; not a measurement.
{"formula": "LaTi4N6", "space_group": "Cmcm", "property": "optical response and colour of a metal", "method": {"name": "r²SCAN", "program": "dft", "known_error": "In our tests on 21 metals, its reflectance near 633 nm missed the measured one by 4 percentage points in the median, but by 19 to 28 in copper, TiN and AuAl₂, and in an earlier test by 38 in VN."}, "notes": ["The spectrum is that of independent particles, without local fields or spin–orbit coupling. The free electrons' damping isn't calculated, but taken as 0.1 eV. The transitions between bands are smeared by 0.1 eV, and their lifetimes, which would smooth peaks and dips, are left out.", "A reflectance is a flat surface's at normal incidence, and the colour is that of its mirror reflection in daylight. They and ε are means over polarisations. The film is free-standing and has that mean ε, and the sunlight is AM1.5G. The sphere is far smaller than the wavelength, and a value for a range is a mean over photon energy.", "r²SCAN misplaces the f levels of La, so the transitions from or to them are unreliable.", "The lowest plasmon is taken as the first energy at which ε₁ rises through zero with an ε₂ under 2, or under 5 if that zero is sharp. The strongest peak of energy loss can lie far higher. Over 8 eV ε₁ often grazes zero, so the plasmon can be many eV wide, and another zero could have counted. Its energy hasn't been tested against measurement."], "values": {"unscreened_plasma_energy_of_free_electrons_eV": 2.5, "least_unscreened_plasma_energy_over_polarisations_eV": 1.4, "polarisation_of_plasmon_and_onset": "along a", "lowest_plasmon_eV": 12.64, "interband_onset_eV": null, "reflectance_percent": {"450 nm": 41, "550 nm": 36, "633 nm": 31, "650 nm": 30}, "permittivity_at_633_nm": {"ε1": 12, "ε2": 2.5}, "interband_ε2": {"0.5 eV": 12, "0.75 eV": 18, "1 eV": 8.0, "1.25 eV": 3.1, "1.5 eV": 1.7, "2 eV": 2.6, "3 eV": 13, "5 eV": 9.0}, "colour_CIELAB": {"L*": 66, "a*": -3, "b*": -6, "C*": 7}, "sunlight_absorbed_by_an_opaque_piece_percent": 64, "daylight_through_a_10_nm_film_percent": 47, "width_of_hyperbolic_range_eV": 0.34, "absorption_of_a_small_sphere_in_water_um2_per_um3": {"400 to 700 nm": 6.1, "700 to 1350 nm": 7.1}, "mean_interband_ε2_from_800_to_2500_nm": 8.4}, "structure": {"cell": {"a": 3.066, "b": 10.045, "c": 15.678}, "sites": [["La", "4c", 0, 0.1533, 0.25], ["Ti", "8f", 0, 0.1046, 0.6305], ["Ti", "8f", 0, 0.3702, 0.5468], ["N", "4a", 0, 0, 0], ["N", "4c", 0, 0.846, 0.25], ["N", "8f", 0, 0.2679, 0.0833], ["N", "8f", 0, 0.4676, 0.6493]], "relaxed_in": "r²SCAN", "starting_structure": "a calculated one from the Alexandria database"}, "ground_state": {"method": "r²SCAN", "program": "dft", "energy_above_hull_meV_per_atom": 7, "magnetic_order": "none"}, "notes_on_the_results": {"notes": ["The free electrons' plasma energy is 2.50 eV (3.7 along a, 1.7 along b and 1.4 along c). The plasmon is given for light polarised along a, where the crystal conducts best. That polarisation's ε₁ first rises through zero at 1.11 eV, but with an ε₂ of 5.5 that is too damped to count as a plasmon. The lowest zero that is sharp, or has little loss, is the plasmon at 12.64 eV. By axis, the lowest plasmons are: none under 8 eV (a zero at 1.11 eV is too damped) along a, 1.32 eV (a zero at 0.21 eV is too damped) along b and none under 8 eV (a zero at 0.30 eV is too damped) along c.", "Up to 8 eV, the mean ε₂ of the transitions between bands has local peaks of 18 at 0.7 eV and 13 at 3.0 eV. For light polarised along a, the ε₂ of the transitions between bands is already over 1 at 0.3 eV, the lowest energy that is looked at, so no onset is given. A clear window, in which it stays under 1 just above the plasmon, is looked for only where the plasmon lies under 5 eV.", "At 633 nm, depending on the polarisation, it reflects 28% along a, 27% along b and 37% along c, a contrast of 10 points.", "Between 0.5 and 5 eV, a small sphere of it in water absorbs with its most prominent peak at 1.25 eV, where its cross-section for each volume is 16 μm² per μm³ and ε is −2.4 + 3.5i for the polarisation that absorbs most. By 5 eV that cross-section has risen further, to 37. The sphere's plasmon needs ε₁ near −3.5 and a small ε₂.", "From 0.38 eV to 0.72 eV the crystal is hyperbolic: ε₁ is negative for one polarisation and positive for another, and in both larger in size than ε₂. The loss matters least at 0.52 eV, where ε is −36 + 12i along a, 11 + 30i along b and 14 + 5.6i along c. Its lower end is set by the positive ε₁, and just beyond it ε is 6.1 + 6.2i along c. Its upper end is set by the positive ε₁, and just beyond it ε is 13 + 13i along c."]}, "run_times": {"this_property": ["r²SCAN single point with independent-particle optics (22 atoms, 300 k-points, 236 bands, k·p interpolation between the k-points): 1.8 min on 16 vCPUs (AMD EPYC)."]}}